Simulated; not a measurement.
{"formula": "LuAu2", "space_group": "I4/mmm", "property": "relaxed structure and ground state", "method": {"name": "B3LYP", "program": "dft", "in_general": "The crystal is relaxed with density functional theory in a plane-wave PAW code, using B3LYP, a hybrid functional that was fitted to molecules, with a fifth of exact exchange, with spin. DFT starts from a learned potential's guess (PET-MAD or PET-OMat) where that lies near the starting structure, and from the starting structure too where the guess goes far. A few collinear magnetic orders are tried wherever a moment survives, and the relaxation keeps the starting symmetry unless such an order lowers it. All this is at 0 K, for perfectly ordered crystals, without zero-point energy, spin–orbit coupling, a Hubbard U or long-range dispersion forces. Here r²SCAN relaxes each crystal first and searches its magnetic orders. B3LYP then relaxes it again on a coarser k-mesh, and its energy is corrected to the usual mesh by the change that r²SCAN shows between the two. In HSE06, where we tested it, that leaves an error of about 2 meV per atom in an insulator, and up to 20 in a metal. Where both functionals give a crystal no moments and a gap of over 0.15 eV, and r²SCAN shows that the coarser mesh displaces its structure, that is corrected in the same way."}, "notes": ["B3LYP began from r²SCAN's result, and ran on a coarser k-mesh. Its energy is corrected to the usual mesh by the change that r²SCAN shows between the two, which in a metal leaves it uncertain by 5 to 20 meV per atom."], "values": {"volume_Å3_per_atom": 21.09, "density_g_per_cm3": 14.93, "formation_energy_eV_per_atom": -0.948, "band_gap_eV": 0.0, "magnetic_order": "none"}, "structure": {"cell": {"a": 3.732, "c": 9.082}, "sites": [["Lu", "2a", 0, 0, 0], ["Au", "4e", 0, 0, 0.3375]], "relaxed_in": "B3LYP", "starting_structure": "a calculated one from the Materials Project", "before_relaxation": {"space_group": "I4/mmm", "cell": {"a": 3.645, "c": 8.897}, "sites": [["Lu", "2a", 0, 0, 0], ["Au", "4e", 0, 0, 0.3361]]}}, "notes_on_the_results": {"notes": ["Relaxed LuAu₂: space group I4/mmm, 3 atoms in the primitive cell, 21.09 Å³ per atom, 14.93 g/cm³", "Neighbours: Lu has 10 Au (8 at 3.02 and 2 at 3.07 Å). Au has 5 Au (1 at 2.95 and 4 at 3.08 Å) and 5 Lu (4 at 3.02 and 1 at 3.07 Å). The shortest Lu–Lu distance is 3.73 Å.", "Formation energy: −0.948 eV per atom, from hcp Lu (space group P6_3/mmc, ferromagnetic in the lowest state that our search found in B3LYP, unlike the real metal) and fcc Au (space group Fm-3m).", "Magnetism: no moments. No lower state with moments came from a search in r²SCAN.", "r²SCAN had relaxed the crystal to 19.79 Å³ per atom.", "Band gap (B3LYP): none, so it is a metal."]}, "run_times": {"this_calculation": ["r²SCAN single point, 6 runs (3 atoms): from 5 s (512 k-points, light settings) to 19 s (3,888 k-points) on 4 vCPUs, summing to 51 s.", "r²SCAN relaxation (3 atoms, 600 k-points, 5 steps): 10 s on 4 vCPUs (AMD EPYC).", "r²SCAN relaxation (3 atoms, 3,888 k-points, 4 steps): 9 s on 16 vCPUs (AMD EPYC).", "B3LYP relaxation (3 atoms, 432 k-points, 6 steps): 3.7 min on 16 vCPUs (Intel Xeon).", "Together these used 66 vCPU-minutes."]}}